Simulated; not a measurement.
{"formula": "ScNi4Zn", "space_group": "F-43m", "property": "orbital make-up of the electronic states", "method": {"name": "r²SCAN, with Löwdin's projections of the states", "program": "our DFT code", "known_error": "In our tests on 61 crystals, our DFT code and VASP agreed within 0.05 eV on a centre and 1 point on a share nine times in ten, but another choice of orbitals often changes a share by 10 to 60% of itself, and typically moves a centre by 0.1 eV, or by 0.3 for an early metal's d and 0.7 for a metal's p."}, "notes": ["Our DFT code projects the states on free atoms' orbitals, made orthogonal by Löwdin's method, and our own script averages over energy, so counts and shares are approximate.", "A shell's centre is the mean energy of the middle 80% of its filled states, over all its element's atoms, and its marks are the means around their 10% and 90% points. Its count includes its share of the bonds, so a formally empty shell has one too.", "In our tests against measurement (in arXiv:1505.05245 and arXiv:2007.11150), r²SCAN put the d states of Zn and Cd 1.6 to 3.2 eV too high.", "Energies are from the Fermi level, and states are counted down to −12 eV, or −17 for Sc 3d and Zn 3d. A shell may have gaps between its marks, so its centre is a mean and needn't be a level. Weight in a distant band can pull a mark far out, and the centre too.", "Densities of states are of both spins, and are converged to about 5%, except beside narrow peaks and in dips. Those at the Fermi level are averaged over about 0.1 eV, so beside a steep edge they take in its tail.", "The rest of the states lies in shells that aren't named, such as most elements' outer s, or in no orbital, as between the atoms. Most metals' empty p shells aren't projected on, so their neighbours' counts and shares take in part of that weight.", "The d shell of Sc is wide enough to take in part of the neighbours' states, so its weight in the filled states and at the Fermi level can be too high."], "structure": {"cell": {"a": 6.689}, "sites": [["Sc", "4a", 0, 0, 0], ["Ni", "16e", 0.6241, 0.6241, 0.6241], ["Zn", "4c", 0.25, 0.25, 0.25]], "relaxed_in": "r²SCAN", "starting_structure": "a calculated one, made by putting other elements into a structure from the Materials Project or the Crystallography Open Database and relaxing it with the learned potential PET-OMat"}, "values": {"filled_shells": {"Sc 3d": {"electrons_per_atom": 2.1, "centre_eV": -2.43, "lower_mark_eV": -5.2, "upper_mark_eV": -0.6}, "Ni 3d": {"electrons_per_atom": 8.9, "centre_eV": -2.0, "lower_mark_eV": -3.6, "upper_mark_eV": -0.6}, "Zn 3d": {"electrons_per_atom": 10.0, "centre_eV": -7.34, "lower_mark_eV": -7.4, "upper_mark_eV": -7.2}}, "states_at_the_fermi_level_per_eV_per_atom": 0.59, "mean_states_per_eV_per_atom_in_ranges_from_the_fermi_level": {"−1.5 to 0 eV": 1.63, "−0.3 to 0 eV": 0.68, "0 to 0.3 eV": 0.54, "0 to 1.5 eV": 0.56}, "shares_at_the_fermi_level_percent": {"Ni 3d": 81, "Sc 3d": 6, "the rest": 14}, "states_at_the_fermi_level_per_eV_per_atom_of_its_element": {"Sc 3d": 0.2, "Ni 3d": 0.72, "Zn 3d": 0.004}}, "ground_state": {"method": "r²SCAN", "program": "our DFT code", "energy_above_hull_meV_per_atom": 0, "magnetic_order": "none"}, "notes_on_the_results": {"notes": ["Within 1.5 eV of the Fermi level the density of states, per eV and atom and averaged over about 0.1 eV, is highest (3.22) at −1.00 eV. It stays above half of that from −1.23 to −0.63 eV. Within 1.5 eV of the Fermi level it is lowest (0.24) at the upper end of that range."]}, "run_times": {"this_property": ["Our DFT code, r²SCAN single point with density of states (6 atoms, 9×9×9 k-mesh, 17×17×17 k-mesh for the density of states): 28 s on 4 vCPUs (AMD EPYC)."]}}